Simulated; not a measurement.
{"series": "Y adatoms on faces of Ag", "what_changes": "the face", "about": "These values are gathered from the members' own records, and the series may have further members that aren't given here. A pair of members is compared in the methods that have both. The methods disagree on it if two put it in opposite orders, each by more than any stated margin, and it's otherwise too close to tell if one is within that margin. Signs are counted likewise. A percentage is null where the mean size is within the margin. Agreement between methods doesn't show that they're right.", "quantities": [{"quantity": "barrier for hopping, in the easiest direction, in eV", "methods_and_checks": ["Plane-wave PAW in the DFT code. Sites and paths were searched on a learned potential that was corrected to each member's first method, and were converged in every semilocal one, while any hybrid's values are single points. A barrier for hopping is the highest saddle on the lowest route that was found from the adatom's lowest site to a copy of it, less that site's energy. On flat faces, mostly of metals, r²SCAN+rVV10's barriers have a median error of 26% against 87 measurements, which misses our mark of 20%."], "members": [{"member": "Ag(100)", "r²SCAN+rVV10": 0.424, "PBEsol": 0.476, "RPBE": 0.373}, {"member": "Ag(110)", "note": "Its own record lists a doubt, and the adatom is only metastable on the surface. A rearranged structure has an adsorption energy of -4.64 eV in r²SCAN+rVV10.", "r²SCAN+rVV10": 0.05, "PBEsol": 0.067, "RPBE": 0.171}, {"member": "Ag(111)", "r²SCAN+rVV10": 0.02, "PBEsol": 0.027, "RPBE": 0.006}], "agreement": {"margin": 0.02, "all methods": {"on_each_member's_sign": {"agree": 2, "disagree": 0, "too_close_to_tell": 1}, "on_each_pair's_order": {"agree": 3, "disagree": 0}}, "PBEsol against r²SCAN+rVV10": {"on_each_member's_sign": {"agree": 2, "disagree": 0, "too_close_to_tell": 1}, "on_each_pair's_order": {"agree": 3, "disagree": 0}, "mean_difference": 0.0253, "mean_absolute_difference_as_percent_of_the_mean_size": 15.4, "mean_absolute_difference_in_changes_between_members_as_percent_of_their_mean_size": 11.1}, "RPBE against r²SCAN+rVV10": {"on_each_member's_sign": {"agree": 2, "disagree": 0, "too_close_to_tell": 1}, "on_each_pair's_order": {"agree": 3, "disagree": 0}, "mean_difference": 0.0187, "mean_absolute_difference_as_percent_of_the_mean_size": 37.7, "mean_absolute_difference_in_changes_between_members_as_percent_of_their_mean_size": 42.6}}}, {"quantity": "barrier for exchange with a surface atom, in eV", "methods_and_checks": ["Plane-wave PAW in the DFT code. Sites and paths were searched on a learned potential that was corrected to each member's first method, and were converged in every semilocal one, while any hybrid's values are single points. In an exchange the adatom takes a surface atom's place, and that atom becomes the adatom. On flat faces, mostly of metals, r²SCAN+rVV10's barriers have a median error of 26% against 87 measurements, which misses our mark of 20%."], "members": [{"member": "Ag(100)", "r²SCAN+rVV10": 0.455, "PBEsol": 0.519, "RPBE": 0.257}, {"member": "Ag(110)", "note": "Its own record lists a doubt, and the adatom is only metastable on the surface. A rearranged structure has an adsorption energy of -4.64 eV in r²SCAN+rVV10.", "r²SCAN+rVV10": 0.027, "PBEsol": 0.052, "RPBE": 0.0}], "agreement": {"margin": 0.02, "all methods": {"on_each_member's_sign": {"agree": 1, "disagree": 0, "too_close_to_tell": 1}, "on_each_pair's_order": {"agree": 1, "disagree": 0}}, "PBEsol against r²SCAN+rVV10": {"on_each_member's_sign": {"agree": 2, "disagree": 0}, "on_each_pair's_order": {"agree": 1, "disagree": 0}, "mean_difference": 0.0445, "mean_absolute_difference_as_percent_of_the_mean_size": 18.5, "mean_absolute_difference_in_changes_between_members_as_percent_of_their_mean_size": 9.1}, "RPBE against r²SCAN+rVV10": {"on_each_member's_sign": {"agree": 1, "disagree": 0, "too_close_to_tell": 1}, "on_each_pair's_order": {"agree": 1, "disagree": 0}, "mean_difference": -0.113, "mean_absolute_difference_as_percent_of_the_mean_size": 46.7, "mean_absolute_difference_in_changes_between_members_as_percent_of_their_mean_size": 40.0}}}, {"quantity": "adsorption energy, in eV", "methods_and_checks": ["Plane-wave PAW in the DFT code. Sites and paths were searched on a learned potential that was corrected to each member's first method, and were converged in every semilocal one, while any hybrid's values are single points. An adsorption energy is from the clean slab and the free atom, and is negative where the atom binds. Against 26 measured adsorption energies of metal atoms, nearly all on metals, r²SCAN+rVV10's median error is 26% (0.53 eV; always guessing the measured median gives 15%), and it binds too strongly in 21. That misses our mark of 10%."], "members": [{"member": "Ag(100)", "r²SCAN+rVV10": -3.433, "PBEsol": -3.887, "RPBE": -2.76}, {"member": "Ag(110)", "note": "Its own record lists a doubt, and the adatom is only metastable on the surface. A rearranged structure has an adsorption energy of -4.64 eV in r²SCAN+rVV10.", "r²SCAN+rVV10": -3.938, "PBEsol": -4.381, "RPBE": -3.333}, {"member": "Ag(111)", "r²SCAN+rVV10": -3.137, "PBEsol": -3.633, "RPBE": -2.412}], "agreement": {"margin": 0.02, "all methods": {"on_each_member's_sign": {"agree": 3, "disagree": 0}, "on_each_pair's_order": {"agree": 3, "disagree": 0}}, "PBEsol against r²SCAN+rVV10": {"on_each_member's_sign": {"agree": 3, "disagree": 0}, "on_each_pair's_order": {"agree": 3, "disagree": 0}, "mean_difference": -0.464, "mean_absolute_difference_as_percent_of_the_mean_size": 13.3, "mean_absolute_difference_in_changes_between_members_as_percent_of_their_mean_size": 6.6}, "RPBE against r²SCAN+rVV10": {"on_each_member's_sign": {"agree": 3, "disagree": 0}, "on_each_pair's_order": {"agree": 3, "disagree": 0}, "mean_difference": 0.668, "mean_absolute_difference_as_percent_of_the_mean_size": 19.1, "mean_absolute_difference_in_changes_between_members_as_percent_of_their_mean_size": 15.0}}}]}